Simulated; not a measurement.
{"formula": "TiCu2", "space_group": "Cmcm", "property": "relaxed structure and formation energy", "method": {"name": "r²SCAN", "program": "dft", "known_error": "On alloys and other crystals with few anions or none in our tests, it missed measured formation enthalpies by 0.05 eV per atom and volumes by 1.5% on average."}, "notes": ["A learned potential took the relaxation's first steps, and DFT finished it. No distortion of lower symmetry was looked for, except any that an order of spins or orbitals brings, so the crystal may be unstable against one.", "The hull is built from a list of measured and predicted phases of these elements, in the same method. Most of those were relaxed by a learned potential and then loosely by DFT, which in a few left the potential's cell as it was.", "In our tests the cohesive energies of 22 transition metals missed by 0.4 eV per atom on average, and a compound carries its elements' errors in proportion.", "The states at the Fermi level are averaged over about 0.1 eV.", "The formation energy is relative to ω-Ti (lower in r²SCAN than its usual form) and fcc Cu.", "r²SCAN can give a metal moments that are too large, or that the real one lacks, and can choose the wrong order."], "values": {"formation_energy_eV_per_atom": -0.129, "energy_above_hull_meV_per_atom": 0, "cohesive_energy_eV_per_atom": 4.29, "band_gap_eV": 0.0, "states_at_fermi_level_per_eV_per_atom": 0.3, "unenhanced_sommerfeld_coefficient_mJ_per_K2_per_mol_of_atoms": 0.7, "density_g_per_cm3": 7.39, "volume_Å3_per_atom": 13.1, "magnetic_order": "antiferromagnetic", "kind_of_order_is_decided_in_this_method": true, "net_moment_μB_per_formula_unit": 0.0, "dimensions_of_bonding": 3, "is_polar": false, "nearest_neighbours_Å": {"Cu–Cu": 2.57, "Ti–Cu": 2.58}, "neighbours": {"Ti": "10 Cu at 2.58 to 2.72 Å and 2 Ti at 2.87 Å [anticuboctahedron]", "Cu": "7 Cu (4 at 2.57, 1 at 2.75 and 2 at 2.77 Å) and 5 Ti at 2.58 to 2.72 Å [anticuboctahedron]"}, "lowest_mixture_of_other_formulas": [{"formula": "Ti2Cu3", "space_group": "P4/nmm", "share_of_atoms": 0.667, "formation_energy_eV_per_atom": -0.135, "structure_is_from": "the Materials Project"}, {"formula": "TiCu4", "space_group": "Pnma", "share_of_atoms": 0.333, "formation_energy_eV_per_atom": -0.091, "structure_is_from": "the Materials Project"}], "energy_above_that_mixture_meV_per_atom": -8}, "structure": {"cell": {"a": 7.946, "b": 4.527, "c": 4.371}, "sites": [["Ti", "4c", 0, 0.2054, 0.25], ["Cu", "8g", 0.1729, 0.6875, 0.25]], "relaxed_in": "r²SCAN", "before_relaxation": {"source": "a calculated one from the Materials Project", "space_group": "Cmcm", "cell": {"a": 7.944, "b": 4.524, "c": 4.375}, "sites": [["Ti", "4c", 0, 0.2065, 0.25], ["Cu", "8g", 0.1731, 0.6883, 0.25]]}}, "notes_on_the_results": {"notes": ["Another structure of this formula, one built by analogy with a form of TiAu₂, in space group I4/mmm, lies 12 meV per atom above the crystal.", "The relaxed crystal is itself among the listed phases, one from the Materials Project, and the Materials Project or the COD lists a sample in its space group.", "Its electrons could fill whole bands, but these overlap the next by at least 0.94 eV."]}, "run_times": {"relaxation_and_ground_state": ["r²SCAN single point, 8 runs (6 atoms): from 15 s (560 k-points, light settings) to 3.5 min (560 k-points, spin-polarised, light settings) on 4 vCPUs (AMD EPYC), summing to 9.6 min.", "r²SCAN single point, 9 runs (12 atoms, spin-polarised): from 7 s (280 k-points, light settings) to 1.7 min (378 k-points, light settings) on 16 vCPUs (AMD EPYC), summing to 5.5 min.", "r²SCAN relaxation, 2 runs (spin-polarised): 62 s (6 atoms, 504 k-points, 5 steps) and 96 s (12 atoms, 256 k-points, 7 steps) on 16 vCPUs (AMD EPYC).", "r²SCAN single point with band energies (12 atoms, 576 k-points, bands at 254 k-points, spin-polarised): 30 s on 16 vCPUs (AMD EPYC).", "Together these used 2.9 vCPU-hours."]}}